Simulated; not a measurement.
{"film": "amorphous In–Ga–Zn oxide (In:Ga:Zn = 1:3:6)", "defect": "one added Cl", "series": "Added Cl atoms in amorphous In–Ga–Zn oxide (In:Ga:Zn = 1:3:6), from site to site", "method": "Plane-wave PAW DFT in our DFT code, at the one k-point (¼, ¼, ¼) and at the film's own fixed lattice. r²SCAN found the structures, with the middle of a smooth cutoff at 330 eV in the searches and then at 540 eV. HSE06, DD-PBE0 and HISS are single points at those structures, at 510 eV. DD-PBE0 has 1/ε∞ = 0.288 of exact exchange, by the film's calculated ε∞, and HISS is a double range-separated hybrid. An even number of electrons was relaxed without spin, and then tested for a lower magnetic state in r²SCAN, but not in the hybrids. \"HSE06, relaxed\" is no single point, but has each structure converged again in HSE06. At each charge DFT relaxed starting structures about the site. Where a first round of those gave a form of the wanted sort, with an even number of electrons, a learned potential proposed more. The lowest form of that sort was taken, which needn't be the lowest in the cell. Where hops were searched, it then settled, step by step, into any lower minimum that it reaches with its charge kept, either over less than 0.2 eV or, if that minimum is no hop away, by a way no higher than its lowest hop. The film wasn't annealed about it. Only the ion Cl⁻ was searched, between the film's atoms or in the place of an O that it pushes out. The first starts lay within about 3.5 Å of the chosen O, and were followed wherever they relaxed to. A formation energy has the Fermi level at the same method's conduction edge, counts Cl from ½Cl₂ at rest, and has Kumagai and Oba's correction for a charge's images. The edges are from a 2×2×2 mesh through Γ. Electrons that spread over more than a quarter of the atoms are the band's, and give no value. Atoms' charges and spins, lengths and harmonic wavenumbers are r²SCAN's, the last with all but the defect's own atoms held. A free energy adds the ideal gases, those atoms' modes and an O₂'s spin states, less the chosen O's three modes for each O of the film that those atoms include or replace, and no other change in the film's vibrations or edges. To see whether the glass itself had relaxed, each of r²SCAN's forms was undone and relaxed, which can miss a gain. A form one hop away wasn't, and may include one. It's the end of a hop that was recorded, and others may end lower. In, Ga and Zn count as bonded to O, F or N within 2.65, 2.35 and 2.5 Å, and to Cl within 0.35 more. Two anions are bonded within 2.1 Å, or 2.3 with Cl. A metal's count of O leaves out an added O₂. Its bond to O is broken or made if it passes that length by 0.15 Å on both sides. Coordinates are in Å from the middle of the defect's anions, or from the O that has most of a lone hole, as are a form's distances to the chosen site and to other forms. The film's change leaves out any atom that is added or taken out, with its bonds.", "film's_making": "The film is modelled by 8 cubic, periodic and stoichiometric cells of 154 atoms, with no surface and no hydrogen of their own. A learned potential cooled each from a melt, at 10 K/ps from 1,900 to 700 K, at no pressure. r²SCAN relaxed the cells to zero pressure, though a cube keeps a shear stress of about 1 GPa, and aged them: it put a vacancy (neutral, and +2) or a proton at each O, or a hydride beside each metal atom, relaxed, undid that and relaxed again, and kept any form that was over 0.04 eV lower with no O–O or metal–metal bond. A wider search can still find lower ones. A sputtered or ALD film isn't made so, and its structure may differ.", "known_errors": "At 30 sites of ten such defects in three compositions, r²SCAN's search was repeated with up to twice the starts and other random shakes. Of their 55 forms, 51 kept their energy within 0.05 eV. The other four differed by 0.3 to 0.5 eV (20 to 35% of r²SCAN's mean gap), two each way, so a search can miss a lower form. In cells four times as large, relaxed again in r²SCAN at the lower cutoff and with no new search, 55 formation energies moved by 0.13 eV, and 39 levels by 0.12 (root mean squares; both about 9% of that gap). Those of charged added O, of two holes and of two trapped electrons moved by up to 0.5. At the same structures, 16 r²SCAN levels differed in VASP by 0.04 eV, and 47 formation energies by 0.08 (root mean squares; 3 and 6% of that gap).", "lab_check": "No energy or level of this defect in an amorphous film was compared with a measurement, so those and their trends with composition are unchecked. In crystals, the enthalpies of making ZnCl₂, GaCl₃ and InCl₃ from their metals' oxides and Cl₂, with O₂ given off, were compared with measured ones, at 298 K and with r²SCAN's harmonic modes. HSE06's were 0.06 eV off for each Cl (a root mean square; 25% of these small enthalpies), within our bar of 0.2 eV, r²SCAN's 28%, DD-PBE0's 24% and HISS's 9%. HSE06's changes between metals were off by 12% of the measured changes, within our bar of 50%. None has dispersion, which would lower these open crystals, so errors may cancel there. HSE06's gap of amorphous InGaZnO₄ is 21% under measured ones, and DD-PBE0's and HISS's are 8 to 9% over.", "cell": {"atoms": "In7 Ga21 Zn42 O84", "side_Å": 12.53, "film's_density_g/cm³": 5.44}, "site": "cell 3, site 120, an O that was chosen at random, apart from its cell's others", "cell's_gap_eV": {"r²SCAN": 1.51, "HSE06": 2.72, "DD-PBE0": 3.8, "HISS": 3.64, "HSE06, relaxed": 2.77}, "calculated_static_permittivity_in_the_correction": 11.7, "charges": [{"charge": "−1", "starting_structures": "45", "it_is": "a chloride ion", "its_anions": [{"atom": "Cl", "its_metals_(and_how_many_O_each_has)": "Zn at 2.36 Å (3 O), Zn at 2.51 Å (3 O)", "Bader_charge_e": -0.69}], "from_the_chosen_site_Å": 5.77, "film's_change": {"furthest_move": "Zn by 0.73 Å", "move_over_0.5_Å": "1 Zn", "bonds_broken": "1 Zn–O", "bonds_made": "1 Zn–O"}, "atoms_within_3.5_Å_xyz": "Cl 0.00 0.00 0.00; Zn 0.46 -1.31 -1.91; Zn 0.33 1.41 -2.06; O -0.43 2.85 -1.06; Zn 2.66 -1.56 0.28; O 1.27 -2.83 0.78; O 2.32 -1.55 -1.58; O -0.06 -0.03 -3.24; O -0.84 1.44 2.84; Zn -2.48 1.47 1.75; O 0.46 -1.20 3.18; O 3.10 -0.18 1.58", "its_own_atoms'_wavenumbers_cm⁻¹": [225, 179, 81], "formation_energy_eV": {"r²SCAN": -1.57, "HSE06": -1.47, "DD-PBE0": -1.97, "HISS": -1.96, "HSE06, relaxed": -1.49}, "of_which_the_images'_correction_in_r²SCAN_eV": 0.13, "to_add_for_a_free_energy_eV": {"against": "1 bar of Cl₂", "100 °C": 0.32}}], "note_on_the_runs": "A run of rough relaxations has up to four, with the time of all and the steps of the longest.", "run_times": ["rough r²SCAN relaxations of a search, in our DFT code, 13 runs (154 to 155 atoms): 62 to 869 s each on 4 vCPUs (AMD EPYC, Intel Xeon).", "relaxations with a learned potential, and not DFT (155 atoms): 6 s on one shared H100.", "r²SCAN relaxation and single point, in our DFT code (155 atoms): 265 s on 8 vCPUs (AMD EPYC 9755).", "single points in HSE06, DD-PBE0, HISS, with the search for lower states, in our DFT code (155 atoms): 37 s on one H100.", "HSE06 relaxation and single point, in our DFT code (155 atoms): 24 s on one H100.", "r²SCAN force constants by finite differences, in our DFT code, 2 runs (154 to 155 atoms): 152 to 234 s each on 8 vCPUs (AMD EPYC).", "the molecule Cl₂ in each method, with its modes, in our DFT code (2 atoms): 319 s on 8 vCPUs (Intel Xeon).", "rough r²SCAN relaxations of a search, in our DFT code (154 atoms): 47 s on 8 vCPUs (AMD EPYC).", "r²SCAN relaxation and single point, in our DFT code (154 atoms): 11 s on one H200.", "single points in HSE06, DD-PBE0, HISS, with the search for lower states, in our DFT code (154 atoms): 47 s on one H200.", "HSE06 relaxation and single point, in our DFT code (154 atoms): 19 s on one H200.", "single points in r²SCAN, HSE06, DD-PBE0, HISS, with the search for lower states, in our DFT code (154 atoms): 92 s on one H200.", "single points in HSE06, with the search for lower states, in our DFT code (154 atoms): 34 s on one H200."]}